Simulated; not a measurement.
{"formula": "Ti3Ta2NbC6", "space_group": "C2/m", "property": "Bader charges", "method": {"name": "r²SCAN, with Bader's analysis of the density", "program": "our DFT code", "known_error": "In our tests on over 100 crystals, our DFT code's and VASP's mean charges of an element differed by 0.01 e in the median, and by about 0.3 e at most, in perchlorates, where our DFT code's match a calculation with all the electrons."}, "notes": ["A Bader charge is not an oxidation state: in a salt it's usually smaller, and in an alloy it also counts how the atoms share the space.", "Our own script averages the atoms' charges, and gives any maximum of the density on a bond between two like atoms of a non-metal or metalloid to those atoms.", "Electrons between the atoms, as in an electride, count as an atom's unless the density has a maximum there.", "The values leave out spin–orbit coupling."], "values": {"mean_charges_e": {"Ti": 1.79, "Ta": 2.05, "Nb": 1.87, "C": -1.89}, "mean_basin_volumes_Å3": {"Ti": 7.9, "Ta": 10.6, "Nb": 10.6, "C": 12.1}}, "structure": {"cell": {"a": 5.399, "b": 9.348, "c": 5.383, "beta": 109.55}, "sites": [["Ti", "2a", 0, 0, 0], ["Ti", "4g", 0, 0.3333, 0], ["Ta", "4h", 0, 0.167, 0.5], ["Nb", "2d", 0, 0.5, 0.5], ["C", "4i", 0.2495, 0, 0.7541], ["C", "8j", 0.2477, 0.1677, 0.2462]], "relaxed_in": "r²SCAN", "starting_structure": "a calculated one from the Alexandria database"}, "ground_state": {"method": "r²SCAN", "program": "our DFT code", "energy_above_hull_meV_per_atom": 8, "magnetic_order": "none"}, "run_times": {"this_property": ["Our DFT code, r²SCAN single point with Bader charges (12 atoms, 9×9×9 k-mesh): 18 s on 16 vCPUs (AMD EPYC)."]}}